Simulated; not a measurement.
{"formula": "Tl2O3", "space_group": "Ia-3", "property": "the band gap in LAK, TASK, mTASK or HLE17, semilocal stand-ins for a hybrid", "method": {"name": "a meta-GGA made for gaps, starting from the crystal as relaxed in r²SCAN", "program": "VASP 6.6.1", "settings": {"functional": "HLE17"}, "run_in": "HLE17", "in_general": "Each meta-GGA is self-consistent on the ground state's structure and magnetic order, without spin–orbit coupling. Against measured gaps, our mean signed errors for s–p semiconductors and for insulators over 4.5 eV were: TASK +0.1 and −0.5 eV, mTASK +0.4 and +0.5, LAK −0.2 and −2.4, HLE17 −0.3 and −1.7, and r²SCAN −0.6 and −2.5. All were low for oxides with empty d shells, and TASK averaged −0.7 in oxides and fluorides. VASP gives the levels, and our own scripts find the band edges. Any check in GPAW calls Libxc through a wrapper of our own for LAK and HLE17, and makes some of its PAW files afresh.", "caveats": ["HLE17's authors scaled its exchange and correlation empirically, partly to match semiconductors' measured band gaps, and this crystal may have been among those used."]}, "values": {"band_gap_in_HLE17_in_eV": 0, "excess_of_the_least_direct_gap_over_the_band_gap_in_HLE17_in_eV": null}, "structure": {"cell": {"a": 10.604}, "sites": [["Tl", "8a", 0, 0, 0], ["Tl", "24d", 0.2831, 0, 0.25], ["O", "48e", 0.0958, 0.1387, 0.6329]], "relaxed_in": "r²SCAN", "starting_structure": "a measured one from the Crystallography Open Database"}, "notes_on_the_results": {"notes": ["Band gap in HLE17, by VASP, on the structure that r²SCAN gave: none, or under 0.05 eV, as the valence and conduction bands touch or nearly do. Both edges are at Γ. The bands cross or nearly do, for instance at Γ.", "Band gap in r²SCAN itself, by our DFT code in the ground state: none, or under 0.05 eV, as the valence and conduction bands touch or nearly do. The valence bands' top is at Γ, and the conduction bands' bottom at a point near k = (0.19, 0, 0.03). The bands cross or nearly do, for instance at Γ. Here k is in the reciprocal axes of the conventional cell."]}, "run_times": {"this_calculation": ["VASP, HLE17 ground state and band-edge search (40 atoms, 4×4×4 k-mesh): 54 min on 16 vCPUs (AMD EPYC)."]}}